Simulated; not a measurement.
{"formula": "HfTiO4", "space_group": "P2/c", "property": "point defect", "of": {"defect": "O vacancy", "site": ["O", "4g", 0.2377, 0.0764, 0.5902]}, "method": {"name": "r²SCAN supercell at one k-point, searched from several starting structures in PBEsol, corrected for its size, and set against HSE06's band edges", "program": "VASP 6.6.1, with our DFT code for the band edges and the permittivity, and pydefect 0.10.1 for the correction", "known_error": "Seven anion vacancies' levels were 0.6 eV from measured ones on average; formation energies were 0.5 eV off for Schottky and Frenkel pairs, nearly all in halides, and a like calculation of neutral oxygen vacancies was 0.8 eV off."}, "notes": ["In such a compound of Ti, HSE06's gap may be too wide as well as too narrow, and the levels' depths err with it. The edges' error also passes into the formation energies of charged states, and of those with a shallow or localised carrier.", "The remaining notes are on the crystal's structure and ground state.", "In a wide-gap oxide of Ti, V, Nb, Ta, Mo or W, the gap in r²SCAN is typically 0 to 15% below the measured edge of absorption, by our tests."], "caution": "Some of these results are doubtful; see the notes after them.", "values": {"host_band_gap_eV": 4.83, "stable_charges": [2, 1, 0], "further_charges_may_be_stable": true, "transition_levels": [{"charges": "+2/+1", "above_valence_band_eV": 3.73, "below_conduction_band_eV": 1.09}, {"charges": "+1/0", "above_valence_band_eV": 4.04, "below_conduction_band_eV": 0.79}], "formation_energy_with_fermi_level_at_valence_band_top_eV": {"+2": -5.61, "+1": -1.88, "0": 2.16}, "formation_energy_with_fermi_level_in_mid_gap_eV": -0.78, "growth_for_these_energies": {"favours_the_defect": "most", "chemical_potentials_from_elements_at_0_K_eV": {"O": -4.0}, "in_equilibrium_with": ["the phases into which the crystal would decompose, in its place", "solid TiO₂ from the Materials Project", "solid Ti₅O₉"]}, "opposite_growth": {"chemical_potentials_from_elements_at_0_K_eV": {"O": -1.1}, "in_equilibrium_with": ["the phases into which the crystal would decompose, in its place", "O₂ gas at 1000 K and 1 bar"], "adds_to_formation_energy_eV": 2.9}, "unpaired_electrons": {"+2": 0, "+1": 1, "0": 0}, "capture_of_a_carrier": {"charge_before": 1, "captures": "hole", "zero_phonon_line_eV": 3.73, "relaxation_energy_eV": 0.84, "mean_phonon_energy_meV": 72, "huang_rhys_factor": 11.6, "classical_barrier_to_nonradiative_capture_eV": 2.49, "emission_peak_if_radiative_eV": 2.89, "emission_width_at_300_K_eV": 0.62}}, "structure": {"cell": {"a": 4.884, "b": 5.163, "c": 5.021, "beta": 97}, "sites": [["Hf", "2e", 0, 0.2369, 0.25], ["Ti", "2f", 0.5, 0.6971, 0.25], ["O", "4g", 0.2377, 0.0764, 0.5902], ["O", "4g", 0.2544, 0.4355, 0.9944]], "relaxed_in": "r²SCAN", "starting_structure": "a calculated one from the Alexandria database"}, "ground_state": {"method": "r²SCAN", "program": "our DFT code", "energy_above_hull_meV_per_atom": 17, "magnetic_order": "none"}, "notes_on_the_results": {"notes": ["Charges from +2 to 0 were calculated, in a supercell of 96 atoms whose images lie 10.3 Å apart. There, at one mean-value k-point, away from Γ, VASP relaxed seven defect structures with PBEsol, and then, with r²SCAN, the best at each charge that the defect held. A relaxation stops, often at its first step in the second functional, once it is predicted to gain under 4 meV more in the first or 8 meV in the second, and that gain is counted. One that runs out of steps may have up to 50 meV left. The size correction (after Kumagai and Oba) uses a static permittivity of 19 to 44 by axis. Of two sites it is on the one that is lowest at a charge of +2, by 0.01 eV in PBEsol. Its other charges were started only there, and on another site its levels may differ.", "Aligned by the mean electrostatic potential, HSE06's valence-band top lies 0.69 eV below r²SCAN's, and its conduction-band bottom 0.63 eV above r²SCAN's, whose gap is 3.51 eV with the supercell's settings. These values leave out spin–orbit coupling, which hardly changes the ground state's gap. Unless it is said below, a deep level stays put while those edges move, so its depth changes by that edge's shift.", "At a charge of +2, its nearest Ti (at first 1.84 Å away) moves about 0.3 Å outwards, and its 2 nearest Hf (at first 2.11 to 2.20 Å away) move about 0.2 Å outwards. At a charge of +1, with one unpaired electron and 76% of the atoms' spin on one Ti, its nearest Ti (at first 1.84 Å away) moves about 0.2 Å outwards, and its 2 nearest Hf (at first 2.11 to 2.20 Å away) move about 0.2 Å outwards. At a charge of 0, its nearest Ti (at first 1.84 Å away) moves about 0.15 Å inwards, and its 2 nearest Hf (at first 2.11 to 2.20 Å away) move about 0.05 Å outwards.", "These energies put the crystal 17 meV per atom above its competing phases of other formulas, which is within the functional's error, so it is taken as level with them, which narrows the chemical potentials' range or fixes them.", "At a charge of +1 the defect can capture a hole from the valence-band top, which frees 3.73 eV. The atoms then move, by 2.1 amu^½ Å in mass-weighted distance, and give 0.84 eV to phonons, so the emission peaks at 2.89 eV. Of that relaxation, 0.28 eV is the correction for the cell's size, mostly for the ions' polarisation beyond it. The motion and its forces are only those within the cell. By the forces that set off that motion, the phonons' mean energy is 72 meV, and so the Huang–Rhys factor is 12. That makes the band 0.58 eV wide at half its height in the cold, and 0.62 eV at 300 K. The two states' parabolas cross 2.5 eV up, which is the classical barrier to capture without light. Any error in HSE06's gap passes into these energies. Stiff modes rule the phonons' mean energy, so the Huang–Rhys factor is a lower bound. The hole is taken from its band's edge, though by this method it first traps itself in this crystal, by 0.46 eV, which would lower the zero-phonon line by as much. In our tests in GaN, this method's emission peaks were 0.15 to 0.9 eV too low.", "No run was made at a negative charge, since the search stops where PBEsol shows no level of the defect's own for more electrons, so such a state isn't ruled out.", "O₂ is taken as no richer than at 1000 K and 1 bar, and all else is at 0 K. With the Fermi level less than 2.81 eV above the valence-band top its energy is below zero, so it would form until it had pushed the Fermi level back."]}, "run_times": {"this_property": ["Our DFT code, r²SCAN single point (12 atoms, 90 k-points): 10 s on 4 vCPUs (AMD EPYC).", "Our DFT code, HSE06 single point with band energies (12 atoms, 40 k-points, bands at 5 k-points): 46 s on 16 vCPUs (AMD EPYC).", "Our DFT code, r²SCAN single point with band energies (12 atoms, 160 k-points, bands at 4 k-points): 12 s on 4 vCPUs (AMD EPYC).", "Our DFT code, r²SCAN DFPT Γ-point phonons, permittivity and Born charges with their ground state (12 atoms, 90 k-points, further k-points of its own for the field's response): 23 s on 16 vCPUs (AMD EPYC).", "pydefect, finite-size charge corrections, 9 runs: 2 to 4 s each on 4 vCPUs, summing to 25 s.", "Its runs, timed or not, include those on the perfect crystal, and any on an element, but not those behind its hull of competing phases."]}}